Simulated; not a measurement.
{"formula": "Cs2CuAuI6", "space_group": "I4/mmm", "property": "relaxed structure and formation energy", "method": {"name": "r²SCAN+rVV10", "program": "our DFT code"}, "notes": ["A learned potential took the relaxation's first steps, and DFT finished it. No distortion of lower symmetry was looked for, except any that an order of spins or orbitals brings, so the crystal may be unstable against one.", "The values with spin–orbit coupling rest on a further run, with no atom moved. All the others leave it out. In our tests on six compounds, our DFT code and VASP differed by 0.01 eV per atom on average in the coupling's effect on the formation energy.", "The hull is built from a list of measured and predicted phases of these elements, in the same method. Most of those were relaxed by a learned potential and then loosely by DFT, which in a few left the potential's cell as it was.", "In our tests the cohesive energies of 22 transition metals missed by 0.4 eV per atom on average, and a compound carries its elements' errors in proportion.", "A label such as I1 counts that element's sites, in the structure's order.", "The formation energy is relative to bcc Cs, fcc Cu, fcc Au and solid I₂.", "Our list of phases has no other structure of this formula, so none was compared.", "r²SCAN binds monovalent Cu in halides too weakly against divalent Cu and the metal, by 0.3 to 0.5 eV for each Cu atom in our tests against measurement. So it makes the real CuCl, CuBr and CuI unstable, and halides with less Cu too stable.", "r²SCAN+rVV10 puts Cu's and Ag's filled d levels too high, so such a compound's gap is typically 1 to 2 eV too narrow, and can close."], "caution": "Some of these results are doubtful; see the notes after them.", "values": {"formation_energy_eV_per_atom": -0.83, "energy_above_hull_meV_per_atom": 0, "cohesive_energy_eV_per_atom": 2.65, "band_gap_eV": 0.65, "gap_is_direct": false, "least_direct_gap_eV": 0.67, "density_g_per_cm3": 5.48, "volume_Å3_per_atom": 39.03, "magnetic_order": "none", "formation_energy_with_spin_orbit_eV_per_atom": -0.818, "band_gap_with_spin_orbit_eV": 0.61, "least_direct_gap_with_spin_orbit_eV": 0.64, "dimensions_of_bonding": 3, "is_polar": false, "nearest_neighbours_Å": {"Cu–I": 2.48, "Au–I": 2.68, "Cs–I": 4.09}, "neighbours": {"Cs": "12 I (4 at 4.09 and 8 at 4.13 Å) [CsI₁₂ cuboctahedron]", "Cu": "6 I (2 at 2.48 and 4 at 3.06 Å, the nearest two 180° apart) [CuI₆ octahedron, uneven bonds]", "Au": "6 I (4 at 2.68 and 2 at 3.44 Å) [AuI₄ square]", "I1": "1 Cu at 2.48 Å, 1 Au at 3.44 Å (Cu–I–Au 180°) and 4 Cs at 4.09 Å", "I2": "1 Au at 2.68 Å, 1 Cu at 3.06 Å (Au–I–Cu 180°) and 4 Cs at 4.13 Å"}, "lowest_mixture_of_other_formulas": [{"formula": "CsAuI3", "space_group": "I4/mmm", "share_of_atoms": 0.5, "formation_energy_eV_per_atom": -0.82, "structure_is_from": "the Materials Project"}, {"formula": "Cu3I4", "space_group": "P-43m", "share_of_atoms": 0.233, "formation_energy_eV_per_atom": -0.217, "structure_is_from": "OQMD"}, {"formula": "CsI", "space_group": "Pm-3m", "share_of_atoms": 0.133, "formation_energy_eV_per_atom": -1.802, "structure_is_from": "the Materials Project"}, {"formula": "CsI3", "space_group": "Pnma", "share_of_atoms": 0.133, "formation_energy_eV_per_atom": -0.954, "structure_is_from": "the Materials Project"}], "energy_above_that_mixture_meV_per_atom": -2}, "structure": {"cell": {"a": 8.124, "c": 11.828}, "sites": [["Cs", "4d", 0, 0.5, 0.25], ["Cu", "2a", 0, 0, 0], ["Au", "2b", 0, 0, 0.5], ["I", "4e", 0, 0, 0.2093], ["I", "8h", 0.2663, 0.2663, 0]], "relaxed_in": "r²SCAN+rVV10", "before_relaxation": {"source": "a calculated one, made by putting other elements into a structure from the Materials Project or the Crystallography Open Database and relaxing it with the learned potential PET-OMat", "space_group": "I4/mmm", "cell": {"a": 8.423, "c": 12.316}, "sites": [["Cs", "4d", 0, 0.5, 0.25], ["Cu", "2a", 0, 0, 0], ["Au", "2b", 0, 0, 0.5], ["I", "4e", 0, 0, 0.1995], ["I", "8h", 0.274, 0.274, 0]]}}, "notes_on_the_results": {"notes": ["With a gap as narrow as this crystal's, r²SCAN+rVV10 can put the wrong valley lowest, as it does in Ge.", "Through its 6 I, Cu shares corners with 6 Au. Through its 6 I, Au shares corners with 6 Cu. That count leaves out Cs.", "The relaxed crystal is itself among the listed phases, one from Alexandria.", "No moments survive from a start with parallel spins.", "The band gap is indirect, from a point near k = (0.4, 0, 0) to a point near k = (0.48, 0, 0.02). At their nearest, the two edges' k-points lie 0.06 Å⁻¹ apart. The least direct gap lies at a point near k = (0.45, 0, 0.05). Here k is in the reciprocal axes of the conventional cell."], "on_the_method": {"known_error": "On compounds with a large volume per atom in our tests, it missed measured formation enthalpies by 0.06 eV per atom and volumes by 1.7% on average. Its competing phases and elements may have used any of our builds. Put on one zero, their energies agreed within 0.13 meV per atom in nine of ten, but about one magnetic run in fifty ended in another state."}}, "run_times": {"relaxation_and_ground_state": ["The learned potential PET-MAD, first guess at the structure, which DFT may not use (10 atoms): 16 s on 4 vCPUs (AMD EPYC).", "Our DFT code, r²SCAN+rVV10 single point, 3 runs (10 atoms): from 17 s (3×3×3 k-mesh) to 21 s (3×3×3 k-mesh, spin-polarised) on 4 vCPUs (Intel Xeon), summing to 56 s.", "Our DFT code, r²SCAN+rVV10 relaxation, 2 runs (10 atoms): 7 s (5×5×5 k-mesh, 2 steps) and 10 s (75 k-points, 7 steps) on 16 vCPUs (Intel Xeon).", "Our DFT code, r²SCAN+rVV10 single point with band energies, 2 runs (10 atoms, 75 k-points): 8 s (bands at 60 k-points) and 11 s (bands at 33 k-points) on 16 vCPUs (Intel Xeon).", "Our DFT code, r²SCAN+rVV10 single point with band energies (10 atoms, 75 k-points, bands at 11 k-points): 31 s on 4 vCPUs (Intel Xeon).", "Our DFT code, r²SCAN+rVV10+SOC single point with band energies (10 atoms, 3×3×3 k-mesh, bands at 10 k-points): 13 s on 16 vCPUs (Intel Xeon).", "Together these used 20 vCPU-minutes."]}}